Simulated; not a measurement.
{"formula": "C15H10ClNOS2", "space_group": "P-1", "property": "electric field gradients and quadrupole couplings", "method": {"name": "r²SCAN+rVV10", "program": "dft", "known_error": "In our tests on 74 crystals, 83 quadrupole couplings of various elements lay typically 10% from the measured ones, and within 25% four times in five, though small ones can be far off."}, "notes": ["The gradients are for atoms at rest. Vzz is the tensor's principal value of largest size. A coupling is the size of eQVzz/h, for the isotope's tabulated quadrupole moment Q (Stone, IAEA, INDC(NDS)-0833, 2021). A site's number counts its element's sites in the structure's order.", "Our tests had no ²H, and no ¹⁴N in a molecule. Where water or a CH₃, NH₃ or NH₄ group turns, a measured coupling is an average, and can be far smaller.", "The remaining notes are on the crystal's structure and ground state.", "In a crystal of molecules, the gap in r²SCAN+rVV10 was typically 35 to 45% narrower than by G₀W₀ in our tests."], "caution": "Some of these results are doubtful; see the notes after them.", "values": {"sites": {"C1": {"Vzz_1e21_V_per_m2": 2.44, "asymmetry": 0.28}, "C2": {"Vzz_1e21_V_per_m2": 3.08, "asymmetry": 0.22}, "C3": {"Vzz_1e21_V_per_m2": 2.21, "asymmetry": 0.49}, "C4": {"Vzz_1e21_V_per_m2": -3.42, "asymmetry": 0.86}, "C5": {"Vzz_1e21_V_per_m2": 2.78, "asymmetry": 0.24}, "C6": {"Vzz_1e21_V_per_m2": 2.8, "asymmetry": 0.08}, "C7": {"Vzz_1e21_V_per_m2": 3.19, "asymmetry": 0.05}, "C8": {"Vzz_1e21_V_per_m2": 2.77, "asymmetry": 0.51}, "C9": {"Vzz_1e21_V_per_m2": 3.01, "asymmetry": 0.23}, "C10": {"Vzz_1e21_V_per_m2": 3.01, "asymmetry": 0.04}, "C11": {"Vzz_1e21_V_per_m2": 3.32, "asymmetry": 0.42}, "C12": {"Vzz_1e21_V_per_m2": -2.18, "asymmetry": 0.46}, "C13": {"Vzz_1e21_V_per_m2": -2.15, "asymmetry": 0.03}, "C14": {"Vzz_1e21_V_per_m2": 2.23, "asymmetry": 0.34}, "C15": {"Vzz_1e21_V_per_m2": -2.53, "asymmetry": 0.1}, "H1": {"Vzz_1e21_V_per_m2": 2.88, "asymmetry": 0.07, "isotope": "2H", "quadrupole_coupling_size_MHz": 0.199, "highest_NQR_line_MHz": 0.153}, "H2": {"Vzz_1e21_V_per_m2": 2.89, "asymmetry": 0.06, "isotope": "2H", "quadrupole_coupling_size_MHz": 0.2, "highest_NQR_line_MHz": 0.153}, "H3": {"Vzz_1e21_V_per_m2": 2.79, "asymmetry": 0.06, "isotope": "2H", "quadrupole_coupling_size_MHz": 0.193, "highest_NQR_line_MHz": 0.148}, "H4": {"Vzz_1e21_V_per_m2": 2.88, "asymmetry": 0.06, "isotope": "2H", "quadrupole_coupling_size_MHz": 0.199, "highest_NQR_line_MHz": 0.152}, "H5": {"Vzz_1e21_V_per_m2": 2.68, "asymmetry": 0.06, "isotope": "2H", "quadrupole_coupling_size_MHz": 0.185, "highest_NQR_line_MHz": 0.141}, "H6": {"Vzz_1e21_V_per_m2": 2.92, "asymmetry": 0.07, "isotope": "2H", "quadrupole_coupling_size_MHz": 0.202, "highest_NQR_line_MHz": 0.155}, "H7": {"Vzz_1e21_V_per_m2": 2.88, "asymmetry": 0.06, "isotope": "2H", "quadrupole_coupling_size_MHz": 0.199, "highest_NQR_line_MHz": 0.152}, "H8": {"Vzz_1e21_V_per_m2": 2.73, "asymmetry": 0.04, "isotope": "2H", "quadrupole_coupling_size_MHz": 0.189, "highest_NQR_line_MHz": 0.143}, "H9": {"Vzz_1e21_V_per_m2": 2.83, "asymmetry": 0.05, "isotope": "2H", "quadrupole_coupling_size_MHz": 0.196, "highest_NQR_line_MHz": 0.149}, "H10": {"Vzz_1e21_V_per_m2": 2.94, "asymmetry": 0.07, "isotope": "2H", "quadrupole_coupling_size_MHz": 0.203, "highest_NQR_line_MHz": 0.156}, "O": {"Vzz_1e21_V_per_m2": -15.0, "asymmetry": 0.06, "isotope": "17O", "quadrupole_coupling_size_MHz": 9.26, "highest_NQR_line_MHz": 2.78}, "N": {"Vzz_1e21_V_per_m2": -8.23, "asymmetry": 0.19, "isotope": "14N", "quadrupole_coupling_size_MHz": 4.07, "highest_NQR_line_MHz": 3.24}, "S1": {"Vzz_1e21_V_per_m2": 16.0, "asymmetry": 0.69, "isotope": "33S", "quadrupole_coupling_size_MHz": 26.8, "highest_NQR_line_MHz": 14.4}, "S2": {"Vzz_1e21_V_per_m2": -18.3, "asymmetry": 0.99, "isotope": "33S", "quadrupole_coupling_size_MHz": 30.7, "highest_NQR_line_MHz": 17.7}, "Cl": {"Vzz_1e21_V_per_m2": 34.5, "asymmetry": 0.13, "Vzz_axis": "towards a neighbouring C", "isotope": "35Cl", "quadrupole_coupling_size_MHz": 68.1, "highest_NQR_line_MHz": 34.1}}}, "structure": {"cell": {"a": 8.046, "b": 7.914, "c": 10.525, "alpha": 91.27, "beta": 97.2, "gamma": 94.36}, "sites": [["C", "2i", 0.0042, 0.2261, 0.4986], ["C", "2i", 0.0865, 0.6328, 0.7372], ["C", "2i", 0.076, 0.406, 0.3254], ["C", "2i", 0.1184, 0.332, 0.4432], ["C", "2i", 0.1565, 0.8103, 0.5662], ["C", "2i", 0.1533, 0.9511, 0.1538], ["C", "2i", 0.2018, 0.7409, 0.6844], ["C", "2i", 0.195, 0.5274, 0.2681], ["C", "2i", 0.2091, 0.8665, 0.053], ["C", "2i", 0.2618, 0.9964, 0.2662], ["C", "2i", 0.2779, 0.3571, 0.0609], ["C", "2i", 0.3769, 0.8278, 0.0648], ["C", "2i", 0.3935, 0.2732, 0.9867], ["C", "2i", 0.428, 0.9576, 0.2809], ["C", "2i", 0.4858, 0.8737, 0.1793], ["H", "2i", 0.0411, 0.1729, 0.591], ["H", "2i", 0.0235, 0.9815, 0.1468], ["H", "2i", 0.1216, 0.5757, 0.8285], ["H", "2i", 0.1256, 0.8264, 0.9672], ["H", "2i", 0.1298, 0.5869, 0.1859], ["H", "2i", 0.2457, 0.8928, 0.5227], ["H", "2i", 0.2145, 0.0641, 0.3429], ["H", "2i", 0.2521, 0.6255, 0.3381], ["H", "2i", 0.3266, 0.7678, 0.7359], ["H", "2i", 0.4896, 0.0074, 0.6315], ["O", "2i", 0.132, 0.3707, 0.0181], ["N", "2i", 0.4497, 0.7445, 0.9734], ["S", "2i", 0.3172, 0.1915, 0.8335], ["S", "2i", 0.374, 0.4326, 0.2134], ["Cl", "2i", 0.3216, 0.3699, 0.5225]], "relaxed_in": "r²SCAN+rVV10", "starting_structure": "a measured one from the Crystallography Open Database"}, "ground_state": {"method": "r²SCAN+rVV10", "program": "dft", "energy_above_hull_meV_per_atom": 243, "magnetic_order": "none"}, "notes_on_the_results": {"notes": ["By Löwdin's projections, Cl's p orbital along the axis of Vzz holds 1.29 electrons, and the two across it 1.93 each on average. These counts move charge from anions to cations, so they compare only between sites with like neighbours, and to about 0.03 electron. In our tests such counts followed large changes of a gradient, but not always those of about 10%.", "Where the asymmetry is near 1, Vzz's sign and axis say little.", "The remaining notes are on the crystal's structure and ground state.", "Its volume ends 7% smaller than in the measured structure from which it began. The calculation leaves out thermal and zero-point expansion."]}, "run_times": {"this_property": ["r²SCAN+rVV10 single point with electric field gradients (60 atoms, 60 k-points): 32 s on 16 vCPUs (Intel Xeon).", "r²SCAN+rVV10 single point (60 atoms, 60 k-points): 52 s on 16 vCPUs (Intel Xeon).", "Together these used 22 vCPU-minutes."]}}